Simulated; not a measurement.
{"formula": "Ba4Ir", "space_group": "Cmmm", "property": "electric field gradients and quadrupole couplings", "method": {"name": "r²SCAN+rVV10", "program": "our DFT code", "known_error": "In our tests on 74 crystals, 83 quadrupole couplings of various elements lay typically 10% from the measured ones, and within 25% four times in five, though small ones can be far off."}, "notes": ["The gradients are for atoms at rest. Vzz is the tensor's principal value of largest size. A coupling is the size of eQVzz/h, for the isotope's tabulated quadrupole moment Q (Stone, IAEA, INDC(NDS)-0833, 2021). A site's number counts its element's sites in the structure's order. The gradients are calculated with harder PAW data than usual, which can change the gradients at elements other than Ir by about a tenth.", "Spin–orbit coupling is left out, which can move the gradients at and beside Ir. In our tests it moved some heavy elements' by next to nothing, and Bi's in Bi₂Se₃ by over half.", "The gradient at Ir is less sure than the known error says. In our repeats of gradients over 0.3 × 10²¹ V/m² that passed our other checks, our DFT code's and VASP's sizes differed by over a quarter at 17 of 48 sites of Ni and 12 of 44 of Ir, against 4% of all others."], "caution": "Some of these results are doubtful; see the notes after them.", "values": {"sites": {"Ba1": {"Vzz_1e21_V_per_m2": -3.09, "asymmetry": 0.52, "isotope": "137Ba", "quadrupole_coupling_size_MHz": 17.6, "highest_NQR_line_MHz": 9.2}, "Ba2": {"Vzz_1e21_V_per_m2": 0.6, "asymmetry": 0.9, "isotope": "137Ba", "quadrupole_coupling_size_MHz": 3.4, "highest_NQR_line_MHz": 1.92}}}, "structure": {"cell": {"a": 10.147, "b": 10.88, "c": 4.65}, "sites": [["Ba", "4g", 0.3015, 0, 0], ["Ba", "4j", 0, 0.2296, 0.5], ["Ir", "2c", 0.5, 0, 0.5]], "relaxed_in": "r²SCAN+rVV10", "starting_structure": "a calculated one from the Open Quantum Materials Database"}, "ground_state": {"method": "r²SCAN+rVV10", "program": "our DFT code", "energy_above_hull_meV_per_atom": 8, "magnetic_order": "none"}, "notes_on_the_results": {"notes": ["By Löwdin's projections, Ir's d orbitals hold 8.31 electrons, and dxy + dx²−y² − (dxz + dyz)/2 − dz² is −0.05, with z along the axis of Vzz. These counts move charge from anions to cations, so they compare only between sites with like neighbours, and to about 0.03 electron. A positive imbalance makes Vzz more positive, but uneven p orbitals, which aren't counted, often outweigh it.", "At Ba1 and Ba2, a coarser mesh of k-points may change the gradient by up to a quarter, or by 0.04 × 10²¹ V/m² where it is small.", "Where the asymmetry is near 1, Vzz's sign and axis say little.", "The remaining notes are on the crystal's structure and ground state.", "The crystal's relaxation began in space group P2/m with 5 atoms in the primitive cell, and ended within 0.03 Å of the higher symmetry of space group Cmmm."]}, "run_times": {"this_property": ["Our DFT code, r²SCAN+rVV10 single point with electric field gradients, 2 runs (5 atoms, 800 eV cutoff): 62 s (784 k-points) and 76 s (1,536 k-points) on 16 vCPUs (AMD EPYC).", "Our DFT code, r²SCAN+rVV10 single point (5 atoms, 336 k-points): 14 s on 16 vCPUs (AMD EPYC).", "Together these used 41 vCPU-minutes."]}}